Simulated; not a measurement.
{"property": "how strain changes a point defect's energies", "host": "L1₂ Al3Sc", "formula": "Al3Sc", "defect": "Y on a site of Sc", "symbol": "Y_Sc", "method": "Plane-wave PAW DFT, in a supercell of 108 sites with 6×6×6 k-points, Methfessel–Paxton smearing of 0.2 eV and the defect's own symmetry, at 0 K and without vibrations, dispersion or spin–orbit coupling. It started on that site and was rattled and relaxed, and no other site was searched. PBEsol relaxed the atoms to 0.005 eV/Å without strain, and to 0.01 at each strain of the series. r²SCAN and RPBE each moved the atoms again, without strain. Each method has its own lattice and elastic constants, and its cutoff's middle is 390 eV in PBEsol, 450 eV in r²SCAN and 390 eV in RPBE. Each relaxed cell was searched for lower electronic states of that symmetry. A strained one starts from the unstrained structure and magnetic order, so another form may come lower under strain. Dipoles come from the stress less the perfect supercell's, averaged over the defect's own symmetry.", "known_error": "On about 4×4×4 k-points the main method (PBEsol, or RPBE in Fe, Co and Ni) missed 63 measured volumes of solutes and vacancies in elemental metals by just over 25% of their mean size on average, with every clear sign right, which narrowly fails a mark that was set beforehand. It was worst in iron and for both vacancies that were checked, whose contractions came out about twice the measured ones. No compound was checked. The series' departures from straight lines depend on the k-mesh, and are unsure.", "definitions": "Strain and stress are positive in tension. The conventional cell's a lies along x and its b in the plane of x and y, and tensors are listed as xx, yy, zz, yz, xz and xy. The elastic dipole is minus the formation energy's slope in the strain, with the atoms' chemical potentials fixed. The relaxation volume is that energy's slope in the pressure, where 1 Å³ is 6.24 meV/GPa. It's the crystal's change of volume at a fixed number of sites. An atom's listed neighbours are only its nearest, and may leave out bonds that are over about a tenth longer. Under biaxial strain the crystal is a film on the named plane with a free face, and under uniaxial stress a bar along the named direction with free sides, both by linear elasticity.", "notes": [], "host_crystal": {"space_group": "Pm-3m", "a_b_c_Å": {"PBEsol": [4.071, 4.071, 4.071], "r²SCAN": [4.086, 4.086, 4.086], "RPBE": [4.138, 4.138, 4.138]}, "volume_per_atom_Å3": {"PBEsol": 16.87, "r²SCAN": 17.06, "RPBE": 17.71}, "bulk_modulus_GPa": {"PBEsol": 92, "r²SCAN": 94, "RPBE": 83}, "elastic_constants_in_PBEsol_GPa": {"C11": 192, "C12": 42, "C44": 78}}, "structure_in_PBEsol": {"point_group_within_0.04_Å": "m-3m", "in_words": "One Y has 12 Al at 2.92 Å, and lies on a site of Sc, which in the perfect crystal has 12 neighbours at a mean 2.88 Å.", "nearest_atoms_Å": ["Y 0.00 0.00 0.00", "Al 0.00 2.07 2.07", "Al 2.07 0.00 2.07", "Al 2.07 2.07 0.00", "Al 0.00 -2.07 -2.07", "Al -2.07 -2.07 0.00", "Al 0.00 2.07 -2.07", "Al 2.07 0.00 -2.07", "Al -2.07 0.00 2.07", "Al -2.07 2.07 0.00", "Al -2.07 0.00 -2.07", "Al 0.00 -2.07 2.07", "Al 2.07 -2.07 0.00"]}, "Bader_charges_and_volumes_in_PBEsol": "Y +0.97 e and 16.0 Å³; the perfect host's Al -0.36 e and 18.4 Å³; the perfect host's Sc +1.09 e and 12.2 Å³", "elastic_dipole_eV": {"PBEsol": [4.4, 4.4, 4.4, 0.0, 0.0, 0.0], "r²SCAN": [4.8, 4.8, 4.8, 0.0, 0.0, 0.0], "RPBE": [4.2, 4.2, 4.2, 0.0, 0.0, 0.0]}, "relaxation_volume_Å3": {"PBEsol": 7.8, "r²SCAN": 8.2, "RPBE": 8.2}, "slopes_of_the_formation_energy": {"meV_per_%_of_biaxial_strain": {"(0 0 1)": {"PBEsol": -69, "r²SCAN": -77, "RPBE": -67}}, "meV_per_%_of_strain_under_uniaxial_stress": {"[1 0 0]": {"PBEsol": -29, "r²SCAN": -32, "RPBE": -27}}}, "agreement_of_the_methods": "Each of the defect's volumes and slopes has 3 methods. Of the 3 that aren't close to zero, they agree on every sign, and their range is a median 13% of the largest size.", "series_in_PBEsol": {"hydrostatic_pressure": {"volume_change_%": [-1.5, 0.0, 1.5], "pressure_GPa": [1.42, 0.0, -1.33], "defect": {"change_in_formation_energy_meV": [68, 0, -66], "mean_distance_from_Y_to_its_12_nearest_Al_Å": [2.911, 2.925, 2.94]}}, "biaxial_strain_on_(0 0 1)": {"strain_%": [-2.0, -1.0, 0.0, 1.0, 2.0], "stress_GPa": [-4.75, -2.26, 0.0, 2.05, 3.88], "volume_change_per_unit_strain": 1.56, "defect": {"change_in_formation_energy_meV": [147, 71, 0, -68, -132], "mean_distance_from_Y_to_its_12_nearest_Al_Å": [2.894, 2.91, 2.925, 2.941, 2.957]}}, "uniaxial_stress_along_[1 0 0]": {"strain_%": [-1.0, 0.0, 1.0], "stress_GPa": [-1.79, 0.0, 1.74], "volume_change_per_unit_strain": 0.64, "defect": {"change_in_formation_energy_meV": [29, 0, -28], "mean_distance_from_Y_to_its_12_nearest_Al_Å": [2.919, 2.925, 2.932]}}}, "run_times": ["PBEsol relaxation, in the DFT code (108 atoms): 27 s on 32 vCPUs (AMD EPYC 9755).", "PBEsol relaxation and search for lower states of the perfect supercell, in the DFT code (108 atoms): 32 s on 32 vCPUs (AMD EPYC).", "PBEsol relaxation and search for lower states, in the DFT code (108 atoms): 136 s on 32 vCPUs (AMD EPYC 9755).", "PBEsol relaxations and searches for lower states under strain of the perfect supercell, in the DFT code, 3 runs (108 atoms): 64 to 221 s each on 32 vCPUs (AMD EPYC).", "PBEsol relaxations and searches for lower states under strain, in the DFT code, 3 runs (108 atoms): 158 to 1,191 s each on 32 vCPUs (Intel Xeon).", "r²SCAN relaxation and search for lower states of the perfect supercell, in the DFT code (108 atoms): 53 s on 32 vCPUs (AMD EPYC).", "r²SCAN relaxation and search for lower states, in the DFT code (108 atoms): 135 s on 32 vCPUs (Intel Xeon).", "RPBE relaxation and search for lower states of the perfect supercell, in the DFT code (108 atoms): 46 s on 32 vCPUs (AMD EPYC).", "RPBE relaxation and search for lower states, in the DFT code (108 atoms): 178 s on 32 vCPUs (Intel Xeon)."]}